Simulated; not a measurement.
{"formula": "Au4SnGe", "space_group": "P-1", "property": "relaxed structure and formation energy", "method": {"name": "r²SCAN", "program": "dft", "known_error": "On alloys and other crystals with few anions or none in our tests, it missed measured formation enthalpies by 0.05 eV per atom and volumes by 1.5% on average. Its competing phases and elements may have used any of our builds. Put on one zero, their energies agreed within 0.13 meV per atom in nine of ten, but about one magnetic run in fifty ended in another state."}, "notes": ["A learned potential took the relaxation's first steps, and DFT finished it. No distortion of lower symmetry was looked for, except any that an order of spins or orbitals brings, so the crystal may be unstable against one.", "The values with spin–orbit coupling rest on a further run, with no atom moved. All the others leave it out.", "The hull is built from a list of measured and predicted phases of these elements, in the same method. Most of those were relaxed by a learned potential and then loosely by DFT, which in a few left the potential's cell as it was.", "In our tests the cohesive energies of 22 transition metals missed by 0.4 eV per atom on average, and a compound carries its elements' errors in proportion.", "The states at the Fermi level are averaged over about 0.1 eV.", "A label such as Au1 counts that element's sites, in the structure's order.", "The crystal's structure is within 0.1 Å of space group C2/m.", "The formation energy is relative to fcc Au, grey Sn and diamond Ge.", "Our list of phases has no other structure of this formula, so none was compared.", "r²SCAN puts grey tin, the reference for Sn, about 0.1 eV per atom too far below white tin, the metal (against the real difference in Mehl et al., arXiv:2010.07168). So a metal's formation energy can be about 0.1 eV too high for each Sn atom, as our fit to measured intermetallics also finds, with a wide scatter. That changes its energy above the hull only where elemental Sn is a competing phase."], "structure": {"cell": {"a": 3.566, "b": 5.886, "c": 6.16, "alpha": 100.31, "beta": 90.55, "gamma": 107.45}, "sites": [["Au", "2i", 0.1543, 0.3124, 0.4158], ["Au", "2i", 0.3344, 0.6618, 0.1355], ["Sn", "1a", 0, 0, 0], ["Ge", "1f", 0.5, 0, 0.5]], "relaxed_in": "r²SCAN", "before_relaxation": {"source": "a calculated one from the Alexandria database", "space_group": "P-1", "cell": {"a": 3.582, "b": 6.036, "c": 6.12, "alpha": 99.74, "beta": 90.63, "gamma": 106.86}, "sites": [["Au", "2i", 0.1544, 0.313, 0.4166], ["Au", "2i", 0.3338, 0.6612, 0.1338], ["Sn", "1a", 0, 0, 0], ["Ge", "1f", 0.5, 0, 0.5]]}}, "values": {"formation_energy_eV_per_atom": 0.058, "energy_above_hull_meV_per_atom": 101, "cohesive_energy_eV_per_atom": 3.41, "band_gap_eV": 0.0, "states_at_fermi_level_per_eV_per_atom": 0.31, "unenhanced_sommerfeld_coefficient_mJ_per_K2_per_mol_of_atoms": 0.72, "density_g_per_cm3": 13.43, "volume_Å3_per_atom": 20.18, "magnetic_order": "none", "formation_energy_with_spin_orbit_eV_per_atom": 0.066, "band_gap_with_spin_orbit_eV": 0.0, "states_at_fermi_level_with_spin_orbit_per_eV_per_atom": 0.31, "dimensions_of_bonding": 3, "is_polar": false, "nearest_neighbours_Å": {"Au–Ge": 2.62, "Au–Sn": 2.81}, "neighbours": {"Au1": "2 Ge at 2.62 Å, 5 Au (3 at 2.80 to 2.85 and 2 at 3.25 to 3.29 Å) and 1 Sn at 2.81 Å", "Au2": "1 Ge at 2.65 Å, 5 Au (3 at 2.84 to 2.86 and 2 at 3.25 to 3.29 Å) and 2 Sn at 2.84 Å", "Sn": "6 Au (2 at 2.81 and 4 at 2.84 Å) [octahedron, angles 78 to 102°]", "Ge": "6 Au (4 at 2.62 and 2 at 2.65 Å) [octahedron, angles 76 to 104°]"}, "shortest_distances_of_other_pairs_Å": {"Sn–Ge": 3.54, "Sn–Sn": 3.57, "Ge–Ge": 3.57}, "lowest_mixture_of_other_formulas": [{"formula": "Au", "share_of_atoms": 0.5}, {"formula": "AuSn", "space_group": "P6_3/mmc", "share_of_atoms": 0.333, "formation_energy_eV_per_atom": -0.13, "structure_is_from": "the Materials Project"}, {"formula": "Ge", "share_of_atoms": 0.167}], "energy_above_that_mixture_meV_per_atom": 101}, "notes_on_the_results": {"notes": ["No lower state came from starting with parallel spins."]}, "run_times": {"relaxation_and_ground_state": ["The learned potential PET-MAD, first guess at the structure, which DFT may not use (6 atoms): 14 s on 4 vCPUs (Intel Xeon).", "r²SCAN single point, 2 runs (6 atoms): 17 s (84 k-points, spin-polarised) and 42 s (300 k-points, light settings) on 4 vCPUs (Intel Xeon).", "r²SCAN single point, 2 runs (6 atoms, 300 k-points, spin-polarised, light settings): 6 to 14 s each on 16 vCPUs.", "r²SCAN relaxation, 2 runs (6 atoms): 29 s (324 k-points, 7 steps) and 54 s (784 k-points, 8 steps) on 16 vCPUs (Intel Xeon).", "r²SCAN single point with band energies (6 atoms, 385 k-points, bands at 940 k-points): 28 s on 16 vCPUs (Intel Xeon).", "r²SCAN single point with density of states (6 atoms, 160 k-points, 1,280-point k-mesh for the density of states): 19 s on 16 vCPUs (Intel Xeon).", "r²SCAN+SOC single point with density of states (6 atoms, 160 k-points, 1,280-point k-mesh for the density of states): 47 s on 16 vCPUs (Intel Xeon).", "Together these used 57 vCPU-minutes."]}}